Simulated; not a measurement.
{"formula": "NaCeBrCl4", "space_group": "C2/m", "property": "refractive index and optical absorption", "method": {"name": "r²SCAN+rVV10 by independent particles, moved to HSE06's gap, without excitons, local fields, phonons or spin–orbit coupling", "program": "dft", "known_error": "In our tests on 54 crystals with direct gaps over 1.2 eV, it missed the refractive index measured below the gap by 3% on average, while Abbe numbers were about a quarter too high, and absorption near the edge was often only half the measured."}, "notes": ["r²SCAN+rVV10 misplaces the f levels of Ce, so the transitions from or to them are unreliable.", "The onsets share the error of HSE06's gap. In our three tests on gaps that end in an empty f level, HSE06 without spin–orbit coupling lay 0 to 1.1 eV above the measured optical gap.", "Coordinates of k are in the reciprocal axes of the conventional cell.", "The remaining notes are on the crystal's structure and ground state.", "The gap of a halide in r²SCAN+rVV10 is typically 25 to 35% too narrow, by our tests."], "caution": "Some of these results are doubtful; see the notes after them.", "structure": {"cell": {"a": 12.148, "b": 8.646, "c": 8.724, "beta": 104.53}, "sites": [["Na", "4i", 0.1181, 0, 0.3781], ["Ce", "4i", 0.3396, 0, 0.8126], ["Br", "4i", 0.4184, 0, 0.1515], ["Cl", "4i", 0.1152, 0, 0.7012], ["Cl", "4i", 0.3461, 0, 0.5199], ["Cl", "8j", 0.1531, 0.2038, 0.1565]], "relaxed_in": "r²SCAN+rVV10", "starting_structure": "a calculated one from the Alexandria database"}, "values": {"refractive_index_at_long_wavelengths": 1.84, "electronic_permittivity": 3.4, "refractive_index_at_589_nm": 1.97, "refractive_index_at_589_nm_by_polarisation": {"at 32° from a": 1.92, "along b": 1.96, "at 46° from c": 2.03}, "birefringence_at_long_wavelengths": 0.079, "birefringence_at_589_nm": 0.111, "abbe_number": null, "onset_of_direct_absorption_at_1_per_μm_eV": 2.78, "onset_above_band_gap_eV": 0.17, "onset_of_direct_absorption_at_10_per_μm_eV": 2.92, "direct_absorption_at_589_nm_per_μm": 0, "efficiency_of_an_ideal_solar_cell_0.5_μm_thick_by_direct_absorption_percent": 7.5}, "ground_state": {"method": "r²SCAN+rVV10", "program": "dft", "energy_above_hull_meV_per_atom": 102, "magnetic_order": "none"}, "notes_on_the_results": {"notes": ["Every transition is moved up by 1.15 eV, which makes the least direct gap 2.63 eV, as in HSE06. The band gap in HSE06 is 2.60 eV, and without phonons nothing is absorbed between the two.", "The transition across r²SCAN+rVV10's least direct gap, at the zone-boundary point k = (0, 0, 0.5), is forbidden or nearly so: its Kane energy 2|p|²/m is under 0.01 eV. No transition at that point up to 3.0 eV higher has a mean Kane energy of 1 eV.", "Some polarisation reaches 1 per μm at 2.75 eV, and at 2.83 eV all of them do, a spread of 0.08 eV. The first polarisation lies at 34° from c and the last along b, 90° apart.", "Up to 10 eV, the mean ε₂, smoothed by 0.1 eV, has peaks of 2.7 at 3.3 eV, 2.0 at 5.0 eV, 3.3 at 7.5 eV and 2.9 at 9.1 eV.", "The mean index rises by 0.1679 from 656 to 486 nm, for an Abbe number of 5.8, which doesn't count, since the crystal absorbs at or near those wavelengths.", "Sunlight (AM1.5G) offers 5.0 mA/cm² above the band gap of 2.60 eV, of which a film 500 nm thick on a mirror, with no reflection at its front, absorbs 3.5. With only the radiative loss of a perfect absorber with that gap, a film's efficiency would be 7.5%.", "Spin–orbit coupling, which is left out, narrows the least direct gap by 0.18 eV, and may move the onsets by as much.", "The remaining notes are on the crystal's structure and ground state.", "The crystal's relaxation moved far from the starting structure."]}, "run_times": {"this_property": ["HSE06 single point with band energies (14 atoms, 36 k-points, bands at 5 k-points): 2.1 min on 32 vCPUs (Intel Xeon).", "r²SCAN+rVV10 single point with independent-particle optics (14 atoms, 48 k-points, 157 bands, k·p interpolation between the k-points): 90 s on 4 vCPUs (Intel Xeon).", "r²SCAN+rVV10 single point with independent-particle optics (14 atoms, 48 k-points, 1 k-point for the optics, 47 empty bands): 76 s on 4 vCPUs (Intel Xeon).", "Together these used 79 vCPU-minutes."]}}